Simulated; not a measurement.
{"material": "amorphous Sc₂O₃ on Ga₂AsP", "family": "amorphous insulators on silicon, germanium and other cubic channels", "design": {"channel": "Ga2AsP", "host": "Sc", "guest": null, "share": 0.3, "nitrogen": 0}, "what": "one periodic stack of amorphous Sc₂O₃ and Ga₂AsP(001), with two interfaces", "formula": "Ga48Sc52As20O90P20", "method": "A stack is periodic, with two abrupt interfaces on Ga₂AsP(001), and has no native oxide, interlayer, hydrogen or fixed charge. Both of the channel's faces end in Ga. The insulator has just enough extra anions to take the electrons of the faces' cut bonds. The channel is an unstrained, ordered cell of eight atoms, and not a random alloy. The insulator was melted and quenched between the faces by the learned potential PET-MAD, with every mass set to 25 u, under restraints that keep the channel whole, its back bonds free of anions, the anions apart and the film unpolarised. Then r²SCAN relaxed it for up to about eight steps at one k-point, with the channel's inner planes held, and lined up the two sides by the potentials at their atoms. The insulator's edges are medians over 6 cells of the glass alone, which PET-MAD quenched and r²SCAN relaxed. They are from PBE0 with 1/ε∞ of exact exchange, in one snapshot of PET-MAD's zero-point and 300 K vibrations. The channel's edges are HSE06's at r²SCAN's lattice, with the valence edge raised as spin–orbit coupling raises r²SCAN's. The code is our DFT code, but for the channel's lattice and spin–orbit shift and the glass's ε∞, which are VASP's.", "check_against_measurements": {"summary": "This method failed its check, against internal photoemission from one group on 12 channels and photoemission from seven groups on silicon. Between channels, a change in the insulator's conduction edge over the channel's valence edge was 0.68 eV off (root mean square), where 0.5 was allowed and predicting no change gives 0.70. A change of insulator was 0.69 eV off for electrons, against 0.64, and 0.87 for holes, against 0.92. Without silica, both were about twice as far off as predicting no change. Against internal photoemission, the conduction edges of insulators other than silica lay 0.5 eV too low on silicon, on average, and 0.5 eV too high on germanium. Barriers for holes were 0.7 eV too high on average, and Al₂O₃'s and HfO₂'s on silicon 0.9 to 2.3 eV too high. Nine of the alloy channels weren't compared, SiGe among them. The channel's gap, which the barrier for electrons subtracts, is unchecked, as are the density, the permittivity and the bonds.", "properties": {}}, "caveats": ["The potential feels no long-range field, and it sets where the ions near the interface end up, and so the interface's dipole. Melting eight pairs again in r²SCAN moved their mean barriers by up to 0.7 eV, and the standard errors leave that out.", "A stack has a gap if r²SCAN gives it over 0.3 eV at its one k-point. The others are averaged in, and the mean is unsound if they are the majority.", "By our own rule, a cell is partly crystallised if its cations' strongest Bragg peak is over half a perfect crystal's. Glassy ones have 0.15 to 0.4 of it, and some lie between.", "The hybrid's gaps of these glasses can miss those of real films by about 2 eV either way. Silica's is 9.9 eV against a measured 8.9 (Afanas'ev and Stesmans, 2000)."], "this_stack": {"electron_barrier_ev": 2.145, "hole_barrier_ev": 1.817, "r2scan_gap_at_one_k_point_ev": 1.734}, "mean_of_all_stacks": {"electron_barrier_ev": 1.44, "hole_barrier_ev": 2.522, "percent_with_a_gap": 100.0}, "partly_crystallised": false, "strongest_bragg_peak_of_the_cations": 0.268, "mean_atom_of_the_channel_faces": {"bonds_to_insulator_anions": 1.812, "bonds_to_insulator_cations": 0.062, "bonds_along_the_face": 0.0, "share_with_under_four_bonds": 0.188}, "largest_force_left_ev_angstrom": 0.094, "quench_ps": 14.4, "structure_from_learned_potential": {"lattice_angstrom": [[11.115, 0.0, 0.0], [0.0, 11.115, 0.0], [0.0, 0.0, 32.075]], "sites_fractional": [["Ga", 0.0364, 0.0503, 0.4446], ["Ga", 0.2575, 0.2644, 0.4247], ["Ga", 0.0438, 0.524, 0.4368], ["Ga", 0.2422, 0.7422, 0.4294], ["Ga", 0.524, 0.0239, 0.4295], ["Ga", 0.7401, 0.245, 0.4409], ["Ga", 0.4634, 0.4635, 0.4374], ["Ga", 0.7114, 0.7472, 0.4344], ["P", 0.1285, 0.3897, 0.3862], ["As", 0.3805, 0.1278, 0.3867], ["P", 0.1248, 0.8906, 0.3963], ["As", 0.3804, 0.6202, 0.3902], ["P", 0.6223, 0.3739, 0.3953], ["As", 0.8831, 0.1339, 0.3958], ["P", 0.6272, 0.8834, 0.3879], ["As", 0.8718, 0.6274, 0.3995], ["Ga", 0.0053, 0.254, 0.3475], ["Ga", 0.2445, 0.9997, 0.3471], ["Ga", 0.001, 0.7567, 0.3514], ["Ga", 0.2517, 0.5064, 0.3441], ["Ga", 0.5109, 0.255, 0.3462], ["Ga", 0.7572, 0.0082, 0.3476], ["Ga", 0.5055, 0.7497, 0.3462], ["Ga", 0.745, 0.501, 0.3503], ["P", 0.125, 0.125, 0.3032], ["As", 0.375, 0.375, 0.3032], ["P", 0.125, 0.625, 0.3032], ["As", 0.375, 0.875, 0.3032], ["P", 0.625, 0.125, 0.3032], ["As", 0.875, 0.375, 0.3032], ["P", 0.625, 0.625, 0.3032], ["As", 0.875, 0.875, 0.3032], ["Ga", 0.0044, 0.0, 0.2599], ["Ga", 0.2456, 0.25, 0.2599], ["Ga", 0.0044, 0.5, 0.2599], ["Ga", 0.2456, 0.75, 0.2599], ["Ga", 0.5044, 0.0, 0.2599], ["Ga", 0.7456, 0.25, 0.2599], ["Ga", 0.5044, 0.5, 0.2599], ["Ga", 0.7456, 0.75, 0.2599], ["P", 0.125, 0.375, 0.2166], ["As", 0.375, 0.125, 0.2166], ["P", 0.125, 0.875, 0.2166], ["As", 0.375, 0.625, 0.2166], ["P", 0.625, 0.375, 0.2166], ["As", 0.875, 0.125, 0.2166], ["P", 0.625, 0.875, 0.2166], ["As", 0.875, 0.625, 0.2166], ["Ga", 0.0044, 0.25, 0.1733], ["Ga", 0.2456, 0.0, 0.1733], ["Ga", 0.0044, 0.75, 0.1733], ["Ga", 0.2456, 0.5, 0.1733], ["Ga", 0.5044, 0.25, 0.1733], ["Ga", 0.7456, 0.0, 0.1733], ["Ga", 0.5044, 0.75, 0.1733], ["Ga", 0.7456, 0.5, 0.1733], ["P", 0.125, 0.125, 0.13], ["As", 0.375, 0.375, 0.13], ["P", 0.125, 0.625, 0.13], ["As", 0.375, 0.875, 0.13], ["P", 0.625, 0.125, 0.13], ["As", 0.875, 0.375, 0.13], ["P", 0.625, 0.625, 0.13], ["As", 0.875, 0.875, 0.13], ["Ga", 0.0112, 0.9923, 0.0862], ["Ga", 0.2424, 0.2519, 0.088], ["Ga", 0.9967, 0.5122, 0.0874], ["Ga", 0.2532, 0.7437, 0.0847], ["Ga", 0.4985, 0.0083, 0.0847], ["Ga", 0.75, 0.2435, 0.0892], ["Ga", 0.498, 0.509, 0.0852], ["Ga", 0.7374, 0.758, 0.0853], ["P", 0.1291, 0.389, 0.0477], ["As", 0.3596, 0.1338, 0.0411], ["P", 0.1304, 0.8661, 0.0412], ["As", 0.3833, 0.6343, 0.0339], ["P", 0.6288, 0.3746, 0.0483], ["As", 0.8787, 0.1181, 0.0432], ["P", 0.6276, 0.8923, 0.0417], ["As", 0.874, 0.6441, 0.04], ["Ga", 0.9769, 0.2879, 0.0158], ["Ga", 0.256, 0.9795, 0.9968], ["Ga", 0.025, 0.7419, 0.9924], ["Ga", 0.2257, 0.5166, 0.9976], ["Ga", 0.5146, 0.2497, 0.0057], ["Ga", 0.7268, 0.0421, 0.9949], ["Ga", 0.4974, 0.8047, 0.9918], ["Ga", 0.7813, 0.4698, 0.0121], ["O", 0.5361, 0.9332, 0.7202], ["Sc", 0.4091, 0.412, 0.5306], ["O", 0.7355, 0.6092, 0.883], ["O", 0.326, 0.7698, 0.4777], ["Sc", 0.228, 0.7353, 0.7474], ["O", 0.516, 0.5062, 0.4892], ["Sc", 0.3147, 0.4913, 0.8307], ["Sc", 0.9204, 0.6932, 0.5633], ["Sc", 0.8915, 0.4221, 0.5258], ["O", 0.4046, 0.7022, 0.7311], ["O", 0.5544, 0.4693, 0.5705], ["O", 0.2303, 0.1103, 0.7707], ["O", 0.8065, 0.2831, 0.4914], ["O", 0.9447, 0.0558, 0.5881], ["Sc", 0.8602, 0.74, 0.904], ["O", 0.1111, 0.8083, 0.704], ["Sc", 0.5937, 0.4964, 0.6313], ["O", 0.9387, 0.3535, 0.8916], ["O", 0.7686, 0.1061, 0.9436], ["Sc", 0.3661, 0.9635, 0.593], ["O", 0.4022, 0.4065, 0.7081], ["O", 0.5189, 0.9616, 0.558], ["O", 0.4579, 0.4208, 0.787], ["O", 0.1374, 0.1646, 0.6461], ["Sc", 0.4277, 0.2589, 0.6628], ["Sc", 0.0838, 0.6639, 0.8383], ["Sc", 0.3335, 0.015, 0.9087], ["Sc", 0.3867, 0.3594, 0.9207], ["Sc", 0.805, 0.594, 0.76], ["O", 0.4835, 0.7173, 0.8645], ["O", 0.7133, 0.4377, 0.8233], ["Sc", 0.1641, 0.1501, 0.7107], ["Sc", 0.6601, 0.8627, 0.5845], ["O", 0.4477, 0.4559, 0.8741], ["Sc", 0.8535, 0.0844, 0.7489], ["Sc", 0.8699, 0.1454, 0.5354], ["O", 0.7465, 0.0208, 0.7989], ["O", 0.1797, 0.0217, 0.9478], ["O", 0.815, 0.9292, 0.7216], ["O", 0.1365, 0.644, 0.4599], ["Sc", 0.9631, 0.1451, 0.6444], ["O", 0.6311, 0.1276, 0.4575], ["O", 0.298, 0.3614, 0.6308], ["Sc", 0.164, 0.9687, 0.8033], ["O", 0.2993, 0.5668, 0.5539], ["O", 0.5554, 0.7226, 0.5619], ["Sc", 0.8483, 0.19, 0.8954], ["O", 0.5747, 0.1042, 0.986], ["O", 0.01, 0.5136, 0.5686], ["O", 0.567, 0.6409, 0.794], ["Sc", 0.066, 0.6589, 0.6711], ["Sc", 0.4343, 0.7618, 0.8059], ["Sc", 0.1768, 0.482, 0.594], ["Sc", 0.9647, 0.8321, 0.7441], ["O", 0.1033, 0.606, 0.9721], ["O", 0.8242, 0.7731, 0.7875], ["Sc", 0.5869, 0.5616, 0.8509], ["O", 0.6639, 0.8147, 0.6428], ["O", 0.6636, 0.4595, 0.7383], ["Sc", 0.5068, 0.5534, 0.7408], ["O", 0.7406, 0.2305, 0.7448], ["Sc", 0.6256, 0.3291, 0.7834], ["O", 0.0299, 0.428, 0.4823], ["Sc", 0.7838, 0.3593, 0.7035], ["O", 0.2132, 0.3827, 0.7972], ["O", 0.6633, 0.7036, 0.7201], ["O", 0.3907, 0.1316, 0.6185], ["O", 0.3971, 0.8433, 0.6369], ["O", 0.5015, 0.1704, 0.79], ["O", 0.3671, 0.1592, 0.7107], ["Sc", 0.6765, 0.8641, 0.7577], ["O", 0.4661, 0.9797, 0.48], ["O", 0.1802, 0.5254, 0.8718], ["O", 0.9683, 0.5489, 0.808], ["O", 0.9634, 0.8286, 0.949], ["O", 0.2122, 0.0413, 0.5671], ["O", 0.6217, 0.7392, 0.4804], ["Sc", 0.8589, 0.487, 0.8578], ["O", 0.0925, 0.7858, 0.7888], ["O", 0.1514, 0.1713, 0.4577], ["O", 0.5199, 0.9983, 0.8904], ["O", 0.3092, 0.8873, 0.7763], ["Sc", 0.3368, 0.2964, 0.7603], ["O", 0.2107, 0.9659, 0.866], ["O", 0.23, 0.6197, 0.6353], ["Sc", 0.5883, 0.8272, 0.8954], ["O", 0.9819, 0.0301, 0.4993], ["Sc", 0.0781, 0.4777, 0.9175], ["O", 0.7007, 0.1286, 0.5565], ["Sc", 0.2419, 0.4585, 0.682], ["O", 0.3784, 0.9013, 0.9668], ["Sc", 0.5802, 0.1531, 0.9226], ["Sc", 0.9056, 0.4565, 0.6226], ["Sc", 0.073, 0.4466, 0.7603], ["Sc", 0.2403, 0.2023, 0.5973], ["O", 0.5314, 0.3232, 0.9543], ["Sc", 0.7815, 0.7042, 0.6696], ["Sc", 0.8712, 0.9196, 0.8309], ["O", 0.8133, 0.8312, 0.5605], ["O", 0.8863, 0.3808, 0.9818], ["Sc", 0.511, 0.7898, 0.6833], ["O", 0.2415, 0.3348, 0.5504], ["O", 0.9103, 0.6751, 0.7141], ["O", 0.9473, 0.0558, 0.8755], ["O", 0.3403, 0.3643, 0.4624], ["O", 0.4968, 0.255, 0.5379], ["O", 0.1719, 0.325, 0.7211], ["O", 0.07, 0.4683, 0.6491], ["Sc", 0.4198, 0.0259, 0.7552], ["O", 0.3249, 0.8081, 0.5573], ["O", 0.9848, 0.9923, 0.7841], ["Sc", 0.0589, 0.9481, 0.9053], ["O", 0.9701, 0.5998, 0.8925], ["Sc", 0.5971, 0.0648, 0.8302], ["O", 0.9996, 0.2652, 0.5447], ["O", 0.8741, 0.2954, 0.6524], ["O", 0.5886, 0.3164, 0.6411], ["O", 0.9046, 0.4399, 0.738], ["O", 0.9951, 0.8153, 0.8654], ["O", 0.1549, 0.572, 0.7241], ["Sc", 0.559, 0.1016, 0.5175], ["Sc", 0.0577, 0.9614, 0.5529], ["O", 0.6794, 0.1911, 0.8706], ["O", 0.2765, 0.6515, 0.807], ["Sc", 0.3784, 0.6866, 0.6045], ["O", 0.6054, 0.7698, 0.9519], ["O", 0.3881, 0.183, 0.9099], ["O", 0.9855, 0.1167, 0.7064], ["O", 0.7569, 0.5217, 0.6564], ["O", 0.4874, 0.6174, 0.6517], ["Sc", 0.638, 0.289, 0.5794], ["Sc", 0.6333, 0.5998, 0.5253], ["Sc", 0.4646, 0.8267, 0.5125], ["O", 0.8108, 0.5864, 0.5244], ["Sc", 0.2153, 0.6991, 0.5208], ["O", 0.2389, 0.4169, 0.9515], ["O", 0.9266, 0.6741, 0.6277], ["O", 0.7547, 0.8644, 0.8763], ["Sc", 0.126, 0.2939, 0.5052], ["O", 0.0702, 0.7812, 0.5452], ["O", 0.7908, 0.3802, 0.5771], ["O", 0.5349, 0.9147, 0.8025]]}, "structure_after_r2scan": {"lattice_angstrom": [[11.115, 0.0, 0.0], [0.0, 11.115, 0.0], [0.0, 0.0, 32.075]], "sites_fractional": [["Ga", 0.0343, 0.0371, 0.4419], ["Ga", 0.2526, 0.255, 0.4235], ["Ga", 0.0369, 0.5089, 0.4365], ["Ga", 0.2354, 0.7296, 0.4289], ["Ga", 0.5197, 0.01, 0.428], ["Ga", 0.7321, 0.2329, 0.441], ["Ga", 0.4578, 0.4538, 0.4353], ["Ga", 0.7092, 0.7371, 0.4335], ["P", 0.1256, 0.3821, 0.385], ["As", 0.3788, 0.1208, 0.3862], ["P", 0.1235, 0.8819, 0.3951], ["As", 0.3776, 0.6145, 0.3894], ["P", 0.6194, 0.3667, 0.3948], ["As", 0.8798, 0.1288, 0.3952], ["P", 0.6274, 0.8751, 0.3866], ["As", 0.87, 0.6199, 0.3989], ["Ga", 0.0015, 0.2493, 0.3471], ["Ga", 0.2418, 0.9961, 0.3468], ["Ga", 0.9986, 0.7516, 0.351], ["Ga", 0.2478, 0.5024, 0.3438], ["Ga", 0.5079, 0.2505, 0.3461], ["Ga", 0.7549, 0.0055, 0.3475], ["Ga", 0.5027, 0.7459, 0.346], ["Ga", 0.7418, 0.4972, 0.3502], ["P", 0.125, 0.125, 0.3032], ["As", 0.375, 0.375, 0.3032], ["P", 0.125, 0.625, 0.3032], ["As", 0.375, 0.875, 0.3032], ["P", 0.625, 0.125, 0.3032], ["As", 0.875, 0.375, 0.3032], ["P", 0.625, 0.625, 0.3032], ["As", 0.875, 0.875, 0.3032], ["Ga", 0.0044, 0.0, 0.2599], ["Ga", 0.2456, 0.25, 0.2599], ["Ga", 0.0044, 0.5, 0.2599], ["Ga", 0.2456, 0.75, 0.2599], ["Ga", 0.5044, 0.0, 0.2599], ["Ga", 0.7456, 0.25, 0.2599], ["Ga", 0.5044, 0.5, 0.2599], ["Ga", 0.7456, 0.75, 0.2599], ["P", 0.125, 0.375, 0.2166], ["As", 0.375, 0.125, 0.2166], ["P", 0.125, 0.875, 0.2166], ["As", 0.375, 0.625, 0.2166], ["P", 0.625, 0.375, 0.2166], ["As", 0.875, 0.125, 0.2166], ["P", 0.625, 0.875, 0.2166], ["As", 0.875, 0.625, 0.2166], ["Ga", 0.0044, 0.25, 0.1733], ["Ga", 0.2456, 0.0, 0.1733], ["Ga", 0.0044, 0.75, 0.1733], ["Ga", 0.2456, 0.5, 0.1733], ["Ga", 0.5044, 0.25, 0.1733], ["Ga", 0.7456, 0.0, 0.1733], ["Ga", 0.5044, 0.75, 0.1733], ["Ga", 0.7456, 0.5, 0.1733], ["P", 0.125, 0.125, 0.13], ["As", 0.375, 0.375, 0.13], ["P", 0.125, 0.625, 0.13], ["As", 0.375, 0.875, 0.13], ["P", 0.625, 0.125, 0.13], ["As", 0.875, 0.375, 0.13], ["P", 0.625, 0.625, 0.13], ["As", 0.875, 0.875, 0.13], ["Ga", 0.0102, 0.9924, 0.0853], ["Ga", 0.2454, 0.247, 0.0878], ["Ga", 0.9968, 0.5105, 0.0878], ["Ga", 0.2531, 0.7428, 0.0846], ["Ga", 0.4992, 0.0079, 0.0844], ["Ga", 0.7485, 0.2446, 0.088], ["Ga", 0.5016, 0.5058, 0.0851], ["Ga", 0.7391, 0.7568, 0.0849], ["P", 0.1274, 0.3839, 0.0501], ["As", 0.3598, 0.128, 0.0392], ["P", 0.1301, 0.8631, 0.0407], ["As", 0.3832, 0.6291, 0.0354], ["P", 0.6255, 0.3699, 0.0456], ["As", 0.8746, 0.1157, 0.0417], ["P", 0.6275, 0.8903, 0.0419], ["As", 0.8754, 0.639, 0.0398], ["Ga", 0.977, 0.286, 0.016], ["Ga", 0.2587, 0.9698, 0.9947], ["Ga", 0.035, 0.7258, 0.9928], ["Ga", 0.2298, 0.5029, 0.0004], ["Ga", 0.5118, 0.2433, 0.0013], ["Ga", 0.7231, 0.0347, 0.9927], ["Ga", 0.4974, 0.7932, 0.9939], ["Ga", 0.7792, 0.4674, 0.0103], ["O", 0.538, 0.8896, 0.7195], ["Sc", 0.4041, 0.3912, 0.5277], ["O", 0.7685, 0.5664, 0.8871], ["O", 0.3186, 0.7515, 0.4771], ["Sc", 0.2359, 0.7034, 0.7436], ["O", 0.5116, 0.4902, 0.4869], ["Sc", 0.3411, 0.4514, 0.8276], ["Sc", 0.9151, 0.6683, 0.5634], ["Sc", 0.8854, 0.4027, 0.5256], ["O", 0.3997, 0.6497, 0.7236], ["O", 0.5491, 0.4455, 0.5661], ["O", 0.2336, 0.0732, 0.7668], ["O", 0.7965, 0.2667, 0.4919], ["O", 0.9435, 0.0285, 0.5844], ["Sc", 0.8893, 0.7004, 0.9026], ["O", 0.1159, 0.7743, 0.7021], ["Sc", 0.6068, 0.4676, 0.6265], ["O", 0.953, 0.3154, 0.892], ["O", 0.7684, 0.087, 0.9403], ["Sc", 0.3642, 0.9347, 0.5915], ["O", 0.4153, 0.3724, 0.7057], ["O", 0.5162, 0.9346, 0.556], ["O", 0.4732, 0.3766, 0.7845], ["O", 0.139, 0.1308, 0.6432], ["Sc", 0.4317, 0.2294, 0.6599], ["Sc", 0.0961, 0.6369, 0.8329], ["Sc", 0.3417, 0.9977, 0.9066], ["Sc", 0.3762, 0.346, 0.9153], ["Sc", 0.826, 0.5396, 0.7643], ["O", 0.5099, 0.6984, 0.8699], ["O", 0.7382, 0.429, 0.8185], ["Sc", 0.1686, 0.1202, 0.7072], ["Sc", 0.6487, 0.8287, 0.5862], ["O", 0.4779, 0.4304, 0.8714], ["Sc", 0.8567, 0.0425, 0.7472], ["Sc", 0.8667, 0.1193, 0.5332], ["O", 0.7505, 0.9792, 0.798], ["O", 0.186, 0.0048, 0.9443], ["O", 0.8159, 0.8839, 0.7205], ["O", 0.13, 0.6293, 0.4582], ["Sc", 0.9647, 0.1114, 0.6423], ["O", 0.6266, 0.1117, 0.4561], ["O", 0.2989, 0.3324, 0.6293], ["Sc", 0.1691, 0.9363, 0.8006], ["O", 0.2945, 0.5414, 0.5518], ["O", 0.5466, 0.6945, 0.5598], ["Sc", 0.8545, 0.1565, 0.8917], ["O", 0.5737, 0.0982, 0.9818], ["O", 0.0067, 0.4885, 0.5678], ["O", 0.5418, 0.6032, 0.7976], ["Sc", 0.0678, 0.6231, 0.6698], ["Sc", 0.4323, 0.7349, 0.8145], ["Sc", 0.1743, 0.4536, 0.5932], ["Sc", 0.9672, 0.7919, 0.743], ["O", 0.1136, 0.5913, 0.9731], ["O", 0.829, 0.7318, 0.7884], ["Sc", 0.6083, 0.5428, 0.8543], ["O", 0.6657, 0.7679, 0.643], ["O", 0.6776, 0.4231, 0.7396], ["Sc", 0.5192, 0.5196, 0.7408], ["O", 0.749, 0.1939, 0.7457], ["Sc", 0.6415, 0.2982, 0.7854], ["O", 0.0224, 0.408, 0.4806], ["Sc", 0.7926, 0.3215, 0.7033], ["O", 0.2318, 0.3533, 0.7926], ["O", 0.6556, 0.6627, 0.7213], ["O", 0.3924, 0.1035, 0.6155], ["O", 0.4087, 0.8119, 0.6334], ["O", 0.506, 0.1324, 0.7868], ["O", 0.374, 0.1234, 0.7075], ["Sc", 0.6766, 0.821, 0.7579], ["O", 0.4627, 0.9571, 0.4774], ["O", 0.2325, 0.4173, 0.8784], ["O", 0.9849, 0.5126, 0.8052], ["O", 0.9808, 0.8023, 0.9461], ["O", 0.2129, 0.0171, 0.564], ["O", 0.6165, 0.7204, 0.4781], ["Sc", 0.8824, 0.4515, 0.8578], ["O", 0.1004, 0.752, 0.7853], ["O", 0.1467, 0.1591, 0.4552], ["O", 0.5297, 0.9806, 0.8894], ["O", 0.3158, 0.8487, 0.7754], ["Sc", 0.3512, 0.2591, 0.7565], ["O", 0.2231, 0.9367, 0.8633], ["O", 0.2333, 0.59, 0.6338], ["Sc", 0.6064, 0.8145, 0.9009], ["O", 0.981, 0.0112, 0.4962], ["Sc", 0.1003, 0.429, 0.9174], ["O", 0.6972, 0.1083, 0.5533], ["Sc", 0.2623, 0.4389, 0.6799], ["O", 0.3831, 0.8899, 0.9669], ["Sc", 0.5807, 0.1489, 0.918], ["Sc", 0.9057, 0.4283, 0.6227], ["Sc", 0.09, 0.4077, 0.7568], ["Sc", 0.243, 0.1758, 0.5949], ["O", 0.5278, 0.313, 0.9499], ["Sc", 0.7845, 0.6662, 0.673], ["Sc", 0.8755, 0.8811, 0.83], ["O", 0.7986, 0.7985, 0.5606], ["O", 0.8885, 0.3794, 0.9819], ["Sc", 0.5122, 0.7473, 0.6813], ["O", 0.2363, 0.3101, 0.5486], ["O", 0.9176, 0.6334, 0.7151], ["O", 0.9518, 0.0201, 0.8729], ["O", 0.3358, 0.355, 0.4602], ["O", 0.4886, 0.2312, 0.5344], ["O", 0.1853, 0.2942, 0.7167], ["O", 0.0728, 0.4393, 0.6479], ["Sc", 0.4247, 0.9886, 0.7528], ["O", 0.3193, 0.7825, 0.556], ["O", 0.9876, 0.9541, 0.7824], ["Sc", 0.0708, 0.9196, 0.9025], ["O", 0.0124, 0.5603, 0.8875], ["Sc", 0.6006, 0.0328, 0.8277], ["O", 0.9892, 0.2447, 0.5437], ["O", 0.8765, 0.262, 0.6498], ["O", 0.5877, 0.2891, 0.6355], ["O", 0.9177, 0.3944, 0.7378], ["O", 0.0105, 0.7827, 0.8623], ["O", 0.1619, 0.5401, 0.7225], ["Sc", 0.5532, 0.0767, 0.5161], ["Sc", 0.0597, 0.9388, 0.5495], ["O", 0.6874, 0.1711, 0.8642], ["O", 0.2767, 0.6187, 0.8158], ["Sc", 0.3817, 0.6547, 0.6008], ["O", 0.6102, 0.7512, 0.9567], ["O", 0.3925, 0.1669, 0.9052], ["O", 0.9873, 0.0811, 0.7043], ["O", 0.7613, 0.4855, 0.6596], ["O", 0.4888, 0.5787, 0.6463], ["Sc", 0.6328, 0.2681, 0.5741], ["Sc", 0.6314, 0.5776, 0.5228], ["Sc", 0.461, 0.8038, 0.5104], ["O", 0.8099, 0.5664, 0.5211], ["Sc", 0.2095, 0.6763, 0.5203], ["O", 0.2468, 0.3899, 0.9591], ["O", 0.9238, 0.642, 0.6282], ["O", 0.7724, 0.8219, 0.8789], ["Sc", 0.117, 0.2738, 0.5046], ["O", 0.0626, 0.7584, 0.5439], ["O", 0.7782, 0.3752, 0.5781], ["O", 0.5383, 0.8799, 0.8022]]}, "definitions": "The barrier for holes is the channel's valence edge less the insulator's, and that for electrons is the insulator's conduction edge less the channel's. By our own rule, the glass's valence edge passes over one filled level for every 20 anions, which in oxides usually puts it 0.2 to 0.7 eV under the highest, and with nitrogen can put it further. Its conduction edge passes over up to as many empty levels that are spread over fewer than ten atoms.", "run_times": ["r²SCAN and HSE06 on the channel's crystal in our DFT code (8 atoms): 49 s on 16 vCPUs (AMD EPYC).", "melt, quench and vibrations of the glass with PET-MAD, 6 runs (105 atoms): 959 to 2,937 s each on 4 vCPUs (AMD EPYC, Intel Xeon).", "r²SCAN relaxation of the glass in our DFT code, 6 runs (105 atoms): 75 to 466 s each on 16 vCPUs (AMD EPYC, Intel Xeon).", "levels of the glass in our DFT code, once with HSE06 and twice with dielectric-dependent PBE0, 6 runs (105 atoms): 253 to 497 s each on 16 vCPUs (AMD EPYC).", "melt and quench of the insulator on the channel with PET-MAD, 10 runs (230 atoms): 582 to 1,174 s each on 16 vCPUs (AMD EPYC, Intel Xeon).", "r²SCAN relaxation of the stack in our DFT code, 10 runs (230 atoms): 200 to 709 s each on 16 vCPUs (AMD EPYC, Intel Xeon)."]}